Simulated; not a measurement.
{"formula": "C23H18Ag2N12", "space_group": "P1", "property": "orbital make-up of the electronic states", "method": {"name": "r²SCAN+rVV10, with Löwdin's projections of the states", "program": "our DFT code", "known_error": "In our tests on 61 crystals, our DFT code and VASP agreed within 0.05 eV on a centre and 1 point on a share nine times in ten, but another choice of orbitals often changes a share by 10 to 60% of itself, and typically moves a centre by 0.1 eV, or by 0.3 for an early metal's d and 0.7 for a metal's p."}, "notes": ["Our DFT code projects the states on free atoms' orbitals, made orthogonal by Löwdin's method, and our own script averages over energy, so counts and shares are approximate.", "A shell's centre is the mean energy of the middle 80% of its filled states, over all its element's atoms, and its marks are the means around their 10% and 90% points. Its count includes its share of the bonds, so a formally empty shell has one too.", "What a shell has below the lowest energy that is counted, as in the 2s bands of N, O and F, is left out, so its count can be short.", "Energies are from the valence-band top, and states are counted down to −12 eV. A shell may have gaps between its marks, so its centre is a mean and needn't be a level. Weight in a distant band can pull a mark far out, and the centre too.", "The shares of the highest filled and the lowest empty state are means over any states that are degenerate with them. Those within 0.3 eV can differ, since a flatter band nearby can outweigh that state.", "The rest of the states lies in shells that aren't named, such as most elements' outer s, or in no orbital, as between the atoms. Most metals' empty p shells aren't projected on, so their neighbours' counts and shares take in part of that weight.", "The remaining notes are on the crystal's structure and ground state.", "The gap in r²SCAN+rVV10 is typically 20 to 30% too narrow, by our tests."], "structure": {"cell": {"a": 7.672, "b": 8.268, "c": 10.307, "alpha": 105.32, "beta": 94.55, "gamma": 90.81}, "sites": [["Ag", "1a", 0.0104, -0.0051, -0.0057], ["Ag", "1a", 0.1789, 0.1987, 0.6596], ["C", "1a", 0.2102, 0.3764, 0.0049], ["C", "1a", 0.224, 0.6589, 0.9821], ["C", "1a", 0.2536, 0.3431, 0.3728], ["C", "1a", 0.3073, 0.5232, 0.0126], ["C", "1a", 0.3173, 0.1695, 0.3514], ["C", "1a", 0.3744, 0.9424, 0.4343], ["C", "1a", 0.3883, 0.0843, 0.2322], ["C", "1a", 0.4497, 0.8632, 0.3172], ["C", "1a", 0.4396, 0.0065, 0.8302], ["C", "1a", 0.4879, 0.5321, 0.05], ["C", "1a", 0.5725, 0.3812, 0.7325], ["C", "1a", 0.5798, 0.2297, 0.784], ["C", "1a", 0.5956, 0.9604, 0.885], ["C", "1a", 0.7025, 0.6698, 0.5986], ["C", "1a", 0.7373, 0.1785, 0.8356], ["C", "1a", 0.7451, 0.345, 0.3278], ["C", "1a", 0.8027, 0.1269, 0.4181], ["C", "1a", 0.8232, 0.2629, 0.213], ["C", "1a", 0.8764, 0.0388, 0.3011], ["C", "1a", 0.8819, 0.6744, 0.6396], ["C", "1a", 0.939, 0.8653, 0.283], ["C", "1a", 0.9641, 0.5366, 0.6673], ["C", "1a", 0.9793, 0.8215, 0.6495], ["N", "1a", 0.0348, 0.4232, 0.6914], ["N", "1a", 0.0556, 0.9459, 0.6551], ["N", "1a", 0.1315, 0.2534, 1], ["N", "1a", 0.1529, 0.7709, 0.9559], ["N", "1a", 0.309, 0.0948, 0.4515], ["N", "1a", 0.4318, 0.1401, 0.7801], ["N", "1a", 0.4555, 0.9334, 0.2148], ["N", "1a", 0.5545, 0.67, 0.5643], ["N", "1a", 0.6375, 0.5377, 0.0805], ["N", "1a", 0.7362, 0.2773, 0.4312], ["N", "1a", 0.7453, 0.0457, 0.8855], ["N", "1a", 0.8878, 0.1108, 0.1999], ["H", "1a", -0.039, 0.8349, 0.3795], ["H", "1a", 0.2298, 0.3759, 0.2774], ["H", "1a", 0.1335, 0.3556, 0.4242], ["H", "1a", 0.3664, 0.8821, 0.5151], ["H", "1a", 0.3185, 0.9358, 0.8262], ["H", "1a", 0.351, 0.4331, 0.4377], ["H", "1a", 0.391, 0.142, 0.1491], ["H", "1a", 0.441, 0.4303, 0.7356], ["H", "1a", 0.5057, 0.741, 0.3058], ["H", "1a", 0.6011, 0.8549, 0.929], ["H", "1a", 0.6655, 0.4783, 0.7927], ["H", "1a", 0.6062, 0.3515, 0.6277], ["H", "1a", 0.6894, 0.467, 0.3367], ["H", "1a", 0.7971, 0.0722, 0.5028], ["H", "1a", 0.8418, 0.775, 0.2182], ["H", "1a", 0.8591, 0.2478, 0.8372], ["H", "1a", 0.8342, 0.3203, 0.1308], ["H", "1a", 1.0601, 0.851, 0.2327]], "relaxed_in": "r²SCAN+rVV10", "starting_structure": "a measured one from the Crystallography Open Database"}, "values": {"filled_shells": {"Ag 4d": {"electrons_per_atom": 9.8, "centre_eV": -1.74, "lower_mark_eV": -4.3, "upper_mark_eV": -0.6}, "C 2p": {"electrons_per_atom": 2.6, "centre_eV": -5.5, "lower_mark_eV": -9.9, "upper_mark_eV": -1.8}, "N 2p": {"electrons_per_atom": 3.5, "centre_eV": -4.17, "lower_mark_eV": -7.7, "upper_mark_eV": -1.1}, "H 1s": {"electrons_per_atom": 0.7, "centre_eV": -5.78, "lower_mark_eV": -9.4, "upper_mark_eV": -3.5}}, "shares_within_0.3_eV_of_the_valence_band_top_percent": {"N 2p": 41, "Ag 4d": 29, "C 2p": 23, "H 1s": 2, "the rest": 6}, "shares_within_0.3_eV_of_the_conduction_band_bottom_percent": {"N 2p": 53, "C 2p": 40, "H 1s": 1, "Ag 4d": 1, "the rest": 5}, "shares_of_the_highest_filled_state_percent": {"N 2p": 40, "Ag 4d": 31, "C 2p": 21, "H 1s": 2, "the rest": 7}, "shares_of_the_lowest_empty_state_percent": {"N 2p": 52, "C 2p": 41, "Ag 4d": 1, "H 1s": 1, "the rest": 5}}, "ground_state": {"method": "r²SCAN+rVV10", "program": "our DFT code", "energy_above_hull_meV_per_atom": 310, "magnetic_order": "none"}, "run_times": {"this_property": ["Our DFT code, r²SCAN+rVV10 single point with density of states (55 atoms, 48 k-points, 336-point k-mesh for the density of states): 5.3 min on 16 vCPUs (AMD EPYC)."]}}